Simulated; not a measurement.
{"series": "on several surfaces: first Hf(NEtMe)₄ binds at X–H and loses NEtMe as HNEtMe; and in this step the radical OH replaces the grafted group's NEtMe, which leaves as a radical", "what_changes": "the surface", "about": "These values are gathered from the members' own records, and the series may have further members that aren't given here. A pair of members is compared in the methods that have both. The methods disagree on it if two put it in opposite orders, each by more than any stated margin, and it's otherwise too close to tell if one is within that margin. Signs are counted likewise. A percentage is null where the mean size is within the margin. Agreement between methods doesn't show that they're right.", "quantities": [{"quantity": "the reaction energy, in eV", "methods_and_checks": ["Plane-wave PAW DFT on slabs in the DFT code, with no zero-point terms. A learned potential proposed the structures, r²SCAN+rVV10 converged them, and any other method is a single point on those. This sort of step hasn't been checked against measurements. Where 17 of our saddles' energies from the gas were set against experiments, mostly for small molecules on silicon and metals, r²SCAN+rVV10 was off by 0.38 eV on average (70% of their mean size), and too low in 16. On the same structures the error was 0.30 eV (55%) in rev-vdW-DF2, 0.28 eV (51%) in RPBE. RPBE has no dispersion term, so can put a state that dispersion binds, as it does a large adsorbed molecule, far too high. The methods' agreement is therefore also counted without it."], "members": [{"member": "hydroxylated monoclinic HfO₂(-111), with 2.3 terminal OH and 2.3 bridging OH per nm²", "note": "In RPBE another of its products lies lower.", "r²SCAN+rVV10": -2.06, "HSE06-D3(BJ)": -1.9, "rev-vdW-DF2": -2.11, "RPBE": -2.92, "ωB97M-V": -1.9}, {"member": "α-cristobalite SiO₂(101) with 4.9 single silanols per nm²", "r²SCAN+rVV10": -1.75, "HSE06-D3(BJ)": -1.65, "rev-vdW-DF2": -1.79, "RPBE": -2.37, "ωB97M-V": -1.61}], "agreement": {"margin": 0.03, "all methods but RPBE": {"on_each_member's_sign": {"agree": 2, "disagree": 0}, "on_each_pair's_order": {"agree": 1, "disagree": 0}}, "all methods": {"on_each_member's_sign": {"agree": 2, "disagree": 0}, "on_each_pair's_order": {"agree": 1, "disagree": 0}}, "HSE06-D3(BJ) against r²SCAN+rVV10": {"on_each_member's_sign": {"agree": 2, "disagree": 0}, "on_each_pair's_order": {"agree": 1, "disagree": 0}, "mean_difference": 0.13, "mean_absolute_difference_as_percent_of_the_mean_size": 6.8, "mean_absolute_difference_in_changes_between_members_as_percent_of_their_mean_size": 19.4}, "rev-vdW-DF2 against r²SCAN+rVV10": {"on_each_member's_sign": {"agree": 2, "disagree": 0}, "on_each_pair's_order": {"agree": 1, "disagree": 0}, "mean_difference": -0.045, "mean_absolute_difference_as_percent_of_the_mean_size": 2.4, "mean_absolute_difference_in_changes_between_members_as_percent_of_their_mean_size": 3.2}, "ωB97M-V against r²SCAN+rVV10": {"on_each_member's_sign": {"agree": 2, "disagree": 0}, "on_each_pair's_order": {"agree": 1, "disagree": 0}, "mean_difference": 0.15, "mean_absolute_difference_as_percent_of_the_mean_size": 7.9, "mean_absolute_difference_in_changes_between_members_as_percent_of_their_mean_size": 6.5}, "RPBE against r²SCAN+rVV10": {"on_each_member's_sign": {"agree": 2, "disagree": 0}, "on_each_pair's_order": {"agree": 1, "disagree": 0}, "mean_difference": -0.74, "mean_absolute_difference_as_percent_of_the_mean_size": 38.8, "mean_absolute_difference_in_changes_between_members_as_percent_of_their_mean_size": 77.4}}}]}